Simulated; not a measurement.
{"formula": "Cs3Cr2Cl9", "space_group": "P6_3/mmc", "property": "refractive index and optical absorption", "method": {"name": "r²SCAN+U+rVV10 by independent particles, moved to HSE06's gap, without excitons, local fields, phonons or spin–orbit coupling", "program": "dft", "known_error": "We have no test on magnets, and in our tests on 54 other crystals with direct gaps over 1.2 eV, it missed the refractive index measured below the gap by 3% on average."}, "notes": ["In a magnet one shift for all transitions is crude, and those within an ion's own shell, which colour many such crystals, are missing. Its magnetic order, with its orbitals, has less symmetry than the given structure, and so adds to any difference between polarisations. Domains, or warmth, would average that part out.", "The onsets share the error of HSE06's gap. In our tests on 44 magnetic insulators of 3d metals, HSE06 missed the measured gap, mostly an edge of absorption, by 0.7 eV on average, and was usually too wide.", "The remaining notes are on the crystal's structure and ground state.", "In our tests on five chlorides and bromides, the gap in r²SCAN with a U was up to 1.5 eV too narrow.", "r²SCAN+U+rVV10 can choose the wrong magnetic order, or give one to a crystal that really has none."], "caution": "Some of these results are doubtful; see the notes after them.", "structure": {"cell": {"a": 7.155, "c": 17.73}, "sites": [["Cs", "2b", 0, 0, 0.25], ["Cs", "4f", "1/3", "2/3", 0.0771], ["Cr", "4f", "1/3", "2/3", 0.661], ["Cl", "6h", 0.5159, 0.0318, 0.25], ["Cl", "12k", 0.1776, 0.3552, 0.5914]], "relaxed_in": "r²SCAN+U+rVV10 (U = 1 eV on Cr)", "starting_structure": "a measured one from the Crystallography Open Database"}, "values": {"refractive_index_at_long_wavelengths": 1.79, "electronic_permittivity": 3.19, "refractive_index_at_589_nm": 1.82, "refractive_index_at_589_nm_by_polarisation": {"across c": 1.82, "along c": 1.84}, "birefringence_at_long_wavelengths": 0.018, "birefringence_at_589_nm": 0.022, "abbe_number": 29, "onset_of_direct_absorption_at_1_per_μm_eV": 4.18, "onset_above_band_gap_eV": 0.09, "onset_of_direct_absorption_at_10_per_μm_eV": 4.55, "direct_absorption_at_589_nm_per_μm": 0, "efficiency_of_an_ideal_solar_cell_0.5_μm_thick_by_direct_absorption_percent": 0.0}, "ground_state": {"method": "r²SCAN+U+rVV10", "program": "dft", "energy_above_hull_meV_per_atom": 0, "magnetic_order": "antiferromagnetic"}, "notes_on_the_results": {"notes": ["Every transition is moved up by 1.25 eV, which makes the least direct gap 4.10 eV, as in HSE06. That is also its band gap, to within 0.02 eV.", "The transition across r²SCAN+U+rVV10's least direct gap is forbidden or nearly so: its Kane energy 2|p|²/m is under 0.01 eV. The first transition at that point whose mean Kane energy is 1 eV or more lies 1.59 eV higher.", "The polarisations' onsets lie close together: their spread, from where one reaches 1 per μm to where all do, is 0.02 eV.", "Up to 11 eV, the mean ε₂, smoothed, has 5 peaks, of which the lowest in energy and the most prominent are 1.0 at 4.7 eV, 3.6 at 6.5 eV, 1.9 at 7.7 eV and 3.0 at 10.5 eV.", "The order of its spins splits polarisations that the given structure makes alike, so the spread of the onsets is unsure, and the birefringence may owe something to that order."]}, "run_times": {"this_property": ["HSE06 single point with band energies (56 atoms, 4 k-points, bands at 2 k-points, spin-polarised): 1.7 min on 32 vCPUs (AMD EPYC).", "r²SCAN+U+rVV10 single point with independent-particle optics (56 atoms, 54 k-points, 317 empty bands, spin-polarised): 91 min on 32 vCPUs (AMD EPYC).", "r²SCAN+U+rVV10 single point with independent-particle optics (56 atoms, 54 k-points, 1 k-point for the optics, 157 empty bands, spin-polarised): 5.3 min on 16 vCPUs (AMD EPYC).", "Together these used 51 vCPU-hours."]}}